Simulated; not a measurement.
{"series": "Permittivity and gap: anatase TiO₂ with 2 Y for Ti in 16 formula units, made neutral, in the lowest arrangement found, stress-free", "what_changes": "what makes it neutral", "about": "These values are gathered from the members' own records, and the series may have further members that aren't given here. A pair of members is compared in the methods that have both. The methods disagree on it if two put it in opposite orders, each by more than any stated margin, and it's otherwise too close to tell if one is within that margin. Signs are counted likewise. A percentage is null where the mean size is within the margin. Agreement between methods doesn't show that they're right.", "quantities": [{"quantity": "1000 over the mean static permittivity", "methods_and_checks": ["DFT in VASP at 0 K, in small ordered cells, from structures that the learned potential PET-MAD proposed. Each functional has its own relaxations. A ferroelectric cell's permittivity is that of one frozen domain. So a dopant or strain that makes it more polar can lower it here, and yet raise it at room temperature, by bringing the Curie point nearer. No such permittivity has a check against measurements. Of the checks against measurements that bear on such cells, r²SCAN+rVV10 passed 1 and missed 3, as the members' records say. It missed the check of changes with doping and alloying. A doped cell is one arrangement in one shape of cell, either of which can decide the sign of a change."], "members": [{"member": "1 Mo for Ti", "note": "As the cell repeats, its added Mo and Y atoms form endless rows of sites under 4 Å apart. By formal charges, its ions' shifts give a polarisation in µC/cm² of 7.7 in r²SCAN+rVV10, 7.7 in PBEsol and 6.2 in the LDA. The anatase cell ends in another form in the LDA than in r²SCAN+rVV10 and PBEsol, so their values are for different structures, in which some distances differ by about 0.6 Å or more, even at one volume. Its own record lists a doubt.", "PBEsol": 24.7}, {"member": "1 O vacancy", "note": "By formal charges, its ions' shifts give a polarisation in µC/cm² of 3.1 in r²SCAN+rVV10, 3.1 in PBEsol and 1.9 in the LDA. Its own record lists a doubt.", "PBEsol": 23.5}, {"member": "1 W for Ti", "note": "As the cell repeats, its added W and Y atoms form endless rows of sites under 4 Å apart. By formal charges, its ions' shifts give a polarisation in µC/cm² of 6.9 in r²SCAN+rVV10, 6.9 in PBEsol and 6 in the LDA. Its own record lists a doubt.", "PBEsol": 23.9}]}, {"quantity": "the permittivity between fields of ±1 MV/cm along the most polarisable axis", "methods_and_checks": ["DFT in VASP at 0 K, in small ordered cells, from structures that the learned potential PET-MAD proposed. Each functional has its own relaxations. Of the checks against measurements that bear on such cells, r²SCAN+rVV10 passed none and missed 1, as the members' records say. A doped cell is one arrangement in one shape of cell, either of which can decide the sign of a change."], "members": [{"member": "1 Mo for Ti", "note": "As the cell repeats, its added Mo and Y atoms form endless rows of sites under 4 Å apart. The field switches it in the LDA. The anatase cell ends in another form in the LDA than in r²SCAN+rVV10 and PBEsol, so their values are for different structures, in which some distances differ by about 0.6 Å or more, even at one volume. Its own record lists a doubt.", "PBEsol": 50.1}, {"member": "1 O vacancy", "note": "The field switches it in r²SCAN+rVV10 and PBEsol. Its own record lists a doubt.", "PBEsol": 77.6}, {"member": "1 W for Ti", "note": "As the cell repeats, its added W and Y atoms form endless rows of sites under 4 Å apart. The field switches it in the LDA. Its own record lists a doubt.", "PBEsol": 52.1}]}, {"quantity": "the gap, in eV"}]}